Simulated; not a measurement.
{"formula": "Pd8GaSi2", "space_group": "C2/m", "property": "optical response and colour of a metal", "method": {"name": "r²SCAN", "program": "dft", "known_error": "In our tests on 21 metals, its reflectance near 633 nm missed the measured one by 4 percentage points in the median, but by 19 to 28 in copper, TiN and AuAl₂, and in an earlier test by 38 in VN."}, "notes": ["The spectrum is that of independent particles, without local fields or spin–orbit coupling. The free electrons' damping isn't calculated, but taken as 0.1 eV. The transitions between bands are smeared by 0.1 eV, and their lifetimes, which would smooth peaks and dips, are left out.", "A reflectance is a flat surface's at normal incidence, and the colour is that of its mirror reflection in daylight. They and ε are means over polarisations. The film is free-standing and has that mean ε, and the sunlight is AM1.5G. The sphere is far smaller than the wavelength, and a value for a range is a mean over photon energy.", "The lowest plasmon is taken as the first energy at which ε₁ rises through zero with an ε₂ under 2, or under 5 if that zero is sharp. The strongest peak of energy loss can lie far higher. Over 8 eV ε₁ often grazes zero, so the plasmon can be many eV wide, and another zero could have counted. Its energy hasn't been tested against measurement."], "structure": {"cell": {"a": 14.546, "b": 3.955, "c": 5.91, "beta": 108.98}, "sites": [["Pd", "4i", 0.0942, 0, 0.4708], ["Pd", "4i", 0.1745, 0, 0.9654], ["Pd", "4i", 0.2999, 0, 0.6867], ["Pd", "4i", 0.4688, 0, 0.227], ["Ga", "2a", 0, 0, 0], ["Si", "4i", 0.3187, 0, 0.3059]], "relaxed_in": "r²SCAN", "starting_structure": "a calculated one from the Alexandria database"}, "values": {"unscreened_plasma_energy_of_free_electrons_eV": 5.01, "least_unscreened_plasma_energy_over_polarisations_eV": 4.45, "polarisation_of_plasmon_and_onset": "in the direction in which the crystal conducts best", "lowest_plasmon_eV": 16.66, "interband_onset_eV": null, "reflectance_percent": {"450 nm": 51, "550 nm": 54, "633 nm": 55, "650 nm": 55}, "permittivity_at_633_nm": {"ε1": -2.4, "ε2": 18}, "interband_ε2": {"0.5 eV": 71, "0.75 eV": 37, "1 eV": 21, "1.25 eV": 18, "1.5 eV": 17, "2 eV": 18, "3 eV": 11, "5 eV": 5.9}, "plasmonic_quality_−ε1/ε2_at_633_nm": 0.13, "colour_CIELAB": {"L*": 79, "a*": 0, "b*": 3, "C*": 3}, "sunlight_absorbed_by_an_opaque_piece_percent": 39, "daylight_through_a_10_nm_film_percent": 27, "width_of_hyperbolic_range_eV": 0.0, "absorption_of_a_small_sphere_in_water_um2_per_um3": {"400 to 700 nm": 19, "700 to 1350 nm": 6.8}, "mean_interband_ε2_from_800_to_2500_nm": 29}, "ground_state": {"method": "r²SCAN", "program": "dft", "energy_above_hull_meV_per_atom": 34, "magnetic_order": "none"}, "notes_on_the_results": {"notes": ["The free electrons' plasma energy is 5.01 eV (5.4 along b, 5.1 nearly perpendicular to the ab plane and 4.4 at 7° from a). The plasmon is given for light polarised in the direction in which the crystal conducts best. That polarisation's ε₁ first rises through zero at 1.63 eV, but with an ε₂ of 14 that is too damped to count as a plasmon. The lowest zero that is sharp, or has little loss, is the plasmon at 16.66 eV.", "For light polarised in the direction in which the crystal conducts best, the ε₂ of the transitions between bands is already over 1 at 0.3 eV, the lowest energy that is looked at, so no onset is given. A clear window, in which it stays under 1 just above the plasmon, is looked for only where the plasmon lies under 5 eV.", "At 633 nm, by axis, ε is −6.2 + 18i at 22° from c, −1.6 + 19i at 41° from a and 0.63 + 19i along b. Depending on the polarisation, the reflectance runs from 52 to 60%, a contrast of 8 points.", "The absorption of a small sphere of it in water has no strong, clear peak between 0.5 and 5 eV, but rises to 68 μm² per μm³ by 5 eV. The sphere's plasmon needs ε₁ near −3.5 and a small ε₂.", "From 4.94 eV to 6.52 eV, ε₁ is negative for one polarisation and positive for another, and that is the widest of several such stretches. But to count as hyperbolic it has to be larger in size than ε₂ in both, and no such range is 0.05 eV wide. Within that stretch it comes nearest at 5.44 eV, where ε is −0.41 + 5.4i at 26° from c and 0.43 + 5.7i at 45° from a."]}, "run_times": {"this_property": ["r²SCAN single point with independent-particle optics (11 atoms, 384 k-points, 175 bands, k·p interpolation between the k-points): 67 s on 16 vCPUs (AMD EPYC)."]}}